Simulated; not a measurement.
{"formula": "Na2MnAlS4", "space_group": "I-4", "property": "relaxed structure and formation energy", "method": {"name": "r²SCAN", "program": "dft", "known_error": "On compounds other than oxides and halides in our tests, it missed measured formation enthalpies by 0.06 eV per atom and volumes by 1.6% on average. Its competing phases and elements may have used any of our builds. Put on one zero, their energies agreed within 0.13 meV per atom in nine of ten, but about one magnetic run in fifty ended in another state."}, "notes": ["A learned potential took the relaxation's first steps, and DFT finished it. No distortion of lower symmetry was looked for, except any that an order of spins or orbitals brings, so the crystal may be unstable against one.", "The hull is built from a list of measured and predicted phases of these elements, in the same method. Most of those were relaxed by a learned potential and then loosely by DFT, which in a few left the potential's cell as it was.", "In our tests the cohesive energies of 22 transition metals missed by 0.4 eV per atom on average, and a compound carries its elements' errors in proportion.", "A label such as Na1 counts that element's sites, in the structure's order.", "Our list of phases has no other structure of this formula, so none was compared.", "Its gap is called direct or indirect in the zone of the magnetic cell, which is twice as large as the crystal's primitive cell and folds its bands.", "r²SCAN can choose the wrong magnetic order, or give one to a crystal that really has none."], "caution": "Some of these results are doubtful; see the notes after them.", "structure": {"cell": {"a": 6.587, "c": 7.95}, "sites": [["Na", "2a", 0, 0, 0], ["Na", "2c", 0, 0.5, 0.25], ["Mn", "2b", 0, 0, 0.5], ["Al", "2d", 0, 0.5, 0.75], ["S", "8g", 0.1824, 0.266, 0.6075]], "relaxed_in": "r²SCAN", "before_relaxation": {"source": "a calculated one from the Alexandria database", "space_group": "I-4", "cell": {"a": 6.608, "c": 8.056}, "sites": [["Na", "2a", 0, 0, 0], ["Na", "2c", 0, 0.5, 0.25], ["Mn", "2b", 0, 0, 0.5], ["Al", "2d", 0, 0.5, 0.75], ["S", "8g", 0.1807, 0.2647, 0.6073]]}}, "values": {"formation_energy_eV_per_atom": -1.217, "energy_above_hull_meV_per_atom": 67, "cohesive_energy_eV_per_atom": 3.82, "band_gap_eV": 1.08, "gap_is_direct": false, "least_direct_gap_eV": 1.17, "density_g_per_cm3": 2.47, "volume_Å3_per_atom": 21.56, "magnetic_order": "antiferromagnetic", "kind_of_order_is_decided_in_this_method": true, "net_moment_μB_per_formula_unit": 0.0, "dimensions_of_bonding": 3, "is_polar": false, "nearest_neighbours_Å": {"Al–S": 2.26, "Mn–S": 2.29, "Na–S": 2.74}, "neighbours": {"Na1": "4 S at 2.74 Å [NaS₄, with angles of 96 and 144°]", "Na2": "8 S (4 at 2.95 and 4 at 3.45 Å) [distorted NaS₈ triangular dodecahedron]", "Mn": "4 S at 2.29 Å [MnS₄, with angles of 98 and 136°]", "Al": "4 S at 2.26 Å [AlS₄ tetrahedron, angles 105 to 120°]", "S": "1 Al at 2.26 Å, 1 Mn at 2.29 Å (Al–S–Mn 115°) and 3 Na (1 at 2.74, 1 at 2.95 and 1 at 3.45 Å)"}, "shortest_distances_of_other_pairs_Å": {"Na–Na": 3.85, "Na–Mn": 3.85, "Na–Al": 3.85, "Mn–Al": 3.85}, "lowest_mixture_of_other_formulas": [{"formula": "NaAlS2", "space_group": "I-42d", "share_of_atoms": 0.5, "formation_energy_eV_per_atom": -1.421, "structure_is_from": "OQMD"}, {"formula": "NaMnS2", "space_group": "Pmn2_1", "share_of_atoms": 0.5, "formation_energy_eV_per_atom": -1.146, "structure_is_by_analogy": true}], "energy_above_that_mixture_meV_per_atom": 67}, "notes_on_the_results": {"notes": ["Through its 4 S, Na1 shares edges with 4 Na, and corners with 4 Mn and 4 Al. Through its 8 S, Na2 shares edges with 4 Na, 4 Mn and 2 Al, and corners with 8 Na and 4 Al. Through its 4 S, Mn shares edges with 4 Na, and corners with 4 Na and 4 Al. Through its 4 S, Al shares edges with 2 Na, and corners with 8 Na and 4 Mn.", "The formation energy is relative to bcc Na, antiferromagnetic δ-Mn (lower in r²SCAN than its usual form), fcc Al and orthorhombic S₈.", "Without a U, the gap in r²SCAN of a compound with moments on an open d shell can be several times too narrow."]}, "run_times": {"relaxation_and_ground_state": ["The learned potential PET-OMat, first guess at the structure, which DFT may not use (8 atoms): 11 s on 4 vCPUs (Intel Xeon).", "r²SCAN single point, 5 runs (spin-polarised): from 13 s (8 atoms, 5×5×5 k-mesh, light settings) to 23 s (16 atoms, 64 k-points, light settings) on 4 vCPUs (Intel Xeon), summing to 88 s.", "r²SCAN single point, 3 runs (16 atoms, spin-polarised): from 12 s to 24 s (both of those: 64 k-points, light settings) on 16 vCPUs (Intel Xeon), summing to 51 s.", "r²SCAN relaxation (8 atoms, 5×5×5 k-mesh, spin-polarised, 6 steps): 12 s on 16 vCPUs (Intel Xeon).", "r²SCAN single point with band energies, 3 runs (16 atoms, 108 k-points, spin-polarised): from 20 s (bands at 29 k-points) to 37 s (bands at 78 k-points) on 16 vCPUs (Intel Xeon), summing to 79 s.", "Together these used 44 vCPU-minutes."]}}